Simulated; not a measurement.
{"formula": "C2H4ClF6OSb", "space_group": "P2_1/c", "property": "Bader charges", "method": {"name": "r²SCAN+rVV10, with Bader's analysis of the density", "program": "our DFT code", "known_error": "In our tests on over 100 crystals, our DFT code's and VASP's mean charges of an element differed by 0.01 e in the median, and by about 0.3 e at most, in perchlorates, where our DFT code's match a calculation with all the electrons."}, "notes": ["Sites are numbered by element in the order of the structure's list, and are given only where an element's atoms differ by 0.05 e or more.", "A Bader charge is not an oxidation state: in a salt it's usually smaller, and in an alloy it also counts how the atoms share the space.", "Our own script averages the atoms' charges, and gives any maximum of the density on a bond between two like atoms of a non-metal or metalloid to those atoms.", "The values leave out spin–orbit coupling.", "The remaining notes are on the crystal's structure and ground state.", "In a crystal of molecules, the gap in r²SCAN+rVV10 was typically 35 to 45% narrower than by G₀W₀ in our tests."], "values": {"mean_charges_e": {"Sb": 3.4, "H": 0.16, "C": 0.69, "O": -1.11, "Cl": 0.02, "F": -0.72}, "charges_of_unlike_sites_e": {"H1": 0.14, "H2": 0.12, "H3": 0.28, "H4": 0.13, "C1": 0.3, "C2": 1.07}, "mean_basin_volumes_Å3": {"Sb": 8.2, "H": 5.1, "C": 7.8, "O": 13.6, "Cl": 27.8, "F": 16.2}}, "structure": {"cell": {"a": 5.937, "b": 11.634, "c": 10.724, "beta": 92.86}, "sites": [["Sb", "4e", 0.1666, 0.1911, 0.0887], ["H", "4e", 0.1872, 0.6501, 0.7018], ["H", "4e", 0.3631, 0.5703, 0.6012], ["H", "4e", 0.2805, 0.4927, 0.2978], ["H", "4e", 0.4661, 0.7019, 0.6721], ["C", "4e", 0.358, 0.6274, 0.681], ["C", "4e", 0.3748, 0.0097, 0.7135], ["O", "4e", 0.4442, 0.5636, 0.7937], ["Cl", "4e", 0.2741, 0.5625, 0.0904], ["F", "4e", 0.0543, 0.0826, 0.2009], ["F", "4e", 0.1296, 0.7249, 0.4725], ["F", "4e", 0.1429, 0.191, 0.7109], ["F", "4e", 0.1979, 0.0741, 0.9677], ["F", "4e", 0.2861, 0.1997, 0.4799], ["F", "4e", 0.4624, 0.1571, 0.1552]], "relaxed_in": "r²SCAN+rVV10", "starting_structure": "a measured one from the Crystallography Open Database"}, "ground_state": {"method": "r²SCAN+rVV10", "program": "our DFT code", "energy_above_hull_meV_per_atom": 187, "magnetic_order": "none"}, "notes_on_the_results": {"notes": ["The remaining notes are on the crystal's structure and ground state.", "Its volume ends 6% smaller than in the measured structure from which it began. The calculation leaves out thermal and zero-point expansion."]}, "run_times": {"this_property": ["Our DFT code, r²SCAN+rVV10 single point with Bader charges (60 atoms, 60 k-points): 57 s on 16 vCPUs (Intel Xeon)."]}}